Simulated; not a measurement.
{"material": "amorphous La₂Sn₂O₇ on 4H-SiC", "family": "amorphous insulators on GaN and silicon carbide", "design": {"channel": "4H-SiC", "host": "La", "guest": "Sn", "share": 0.5, "nitrogen": 0}, "what": "one periodic stack of amorphous La₂Sn₂O₇ and 4H-SiC(0001), with two interfaces", "formula": "La16Sn16C120H24O68Si120", "method": "Quenched from the melt with the learned potential PET-MAD, and partly relaxed in r²SCAN with the channel's inner planes held. The barriers use this stack's line-up, HSE06 edges for the channel, and dielectric-dependent PBE0 edges for the vibrating glass. The channel is two mirrored halves, whose backs are capped with hydrogen and face each other across a gap.", "check_against_measurements": {"summary": "Barriers for holes were compared with 18 photoemission values from three groups, mostly of simple oxides on GaN. A change of insulator within one group's values was 0.63 eV off, against 1.03 eV for predicting no change, but among the metal oxides alone it was hardly better than predicting no change. Barriers for electrons failed the same check (1.6 eV off, no better than no change), and oxynitrides, the interface's own dipole and the other properties are unchecked.", "properties": {"barrier for holes": {"bar": "missed, with an error in a change of 0.63 eV, where 0.5 was allowed and predicting no change gives 1.03", "least_change_taken_as_resolved": "0.65 eV"}}, "failed": {"barrier for electrons": "an error in a change of 1.63 eV, against a bar of 0.50 and 1.60 for predicting no change"}}, "known_limit": "Against 12 measured cases on GaN and SiC, ten of this method's conduction edges were within about 0.8 eV, as often high as low. MgO's was about 3 eV too low, and that of an oxide of Al and Ti 1.5 eV too high. So a change in the barrier for electrons between insulators was no better than predicting none.", "caveats": ["By our own rule, a cell is partly crystallised if its cations' strongest Bragg peak is over half a perfect crystal's. Glassy ones have 0.15 to 0.4 of it, and some lie between.", "The hybrid's gaps of these glasses can miss those of real films by about 2 eV either way. Silica's is 9.9 eV against a measured 8.9 (Afanas'ev and Stesmans, 2000), and MgO's barriers on GaN are 2.3 eV for holes and 0.1 for electrons, against a measured 1.2 and 2.8 (Supardan and colleagues, 2019)."], "quench_ps": 13.8, "partly_crystallised": false, "strongest_bragg_peak_of_the_cations": 0.318, "barriers_ev": {"electrons": -0.42, "holes": 1.745}, "r2scan_gap_at_one_k_point_ev": 1.577, "largest_force_left_ev_angstrom": 0.718, "structure_from_learned_potential": {"lattice_angstrom": [[9.228, 5.328, 0.0], [-9.228, 5.328, 0.0], [0.0, 0.0, 44.67]], "sites_fractional": [["Si", 0.0045, 0.5071, 0.6118], ["Si", 0.1663, 0.8358, 0.6125], ["Si", 0.0048, 0.0077, 0.6142], ["Si", 0.1689, 0.3362, 0.6148], ["Si", 0.3364, 0.6709, 0.6139], ["Si", 0.334, 0.1678, 0.6148], ["Si", 0.504, 0.5069, 0.6157], ["Si", 0.6683, 0.8384, 0.6135], ["Si", 0.498, 0.0011, 0.6128], ["Si", 0.6734, 0.3386, 0.6157], ["Si", 0.8367, 0.6737, 0.6135], ["Si", 0.8351, 0.1701, 0.614], ["C", 0.1702, 0.6714, 0.5983], ["C", 0.3333, 0.0031, 0.5987], ["C", 0.171, 0.1718, 0.5992], ["C", 0.3361, 0.5021, 0.6], ["C", 0.5025, 0.8372, 0.5987], ["C", 0.5036, 0.3372, 0.6017], ["C", 0.6683, 0.6707, 0.5995], ["C", 0.8357, 0.0044, 0.5996], ["C", 0.6678, 0.1699, 0.5998], ["C", 0.835, 0.5049, 0.5992], ["C", 0.0012, 0.8384, 0.5989], ["C", 0.002, 0.3364, 0.5994], ["Si", 0.1675, 0.6675, 0.5569], ["Si", 0.3331, 0.0006, 0.5571], ["Si", 0.1676, 0.1677, 0.5575], ["Si", 0.3338, 0.5, 0.5579], ["Si", 0.5004, 0.8338, 0.5572], ["Si", 0.5006, 0.3341, 0.5584], ["Si", 0.6665, 0.667, 0.5575], ["Si", 0.8337, 0.0008, 0.5575], ["Si", 0.6669, 0.1674, 0.5577], ["Si", 0.833, 0.5006, 0.5574], ["Si", 0.9999, 0.8342, 0.5572], ["Si", 0.0004, 0.3334, 0.5574], ["C", 0.1667, 0.5, 0.5431], ["C", 0.3333, 0.8333, 0.5431], ["C", 0.1667, 1.0, 0.5431], ["C", 0.3333, 0.3333, 0.5431], ["C", 0.5, 0.6667, 0.5431], ["C", 0.5, 0.1667, 0.5431], ["C", 0.6667, 0.5, 0.5431], ["C", 0.8333, 0.8333, 0.5431], ["C", 0.6667, 1.0, 0.5431], ["C", 0.8333, 0.3333, 0.5431], ["C", 0.0, 0.6667, 0.5431], ["C", 0.0, 0.1667, 0.5431], ["Si", 0.1667, 0.5, 0.5007], ["Si", 0.3333, 0.8333, 0.5007], ["Si", 0.1667, 1.0, 0.5007], ["Si", 0.3333, 0.3333, 0.5007], ["Si", 0.5, 0.6667, 0.5007], ["Si", 0.5, 0.1667, 0.5007], ["Si", 0.6667, 0.5, 0.5007], ["Si", 0.8333, 0.8333, 0.5007], ["Si", 0.6667, 1.0, 0.5007], ["Si", 0.8333, 0.3333, 0.5007], ["Si", 0.0, 0.6667, 0.5007], ["Si", 0.0, 0.1667, 0.5007], ["C", 0.1667, 0.6667, 0.4866], ["C", 0.3333, 0.0, 0.4866], ["C", 0.1667, 0.1667, 0.4866], ["C", 0.3333, 0.5, 0.4866], ["C", 0.5, 0.8333, 0.4866], ["C", 0.5, 0.3333, 0.4866], ["C", 0.6667, 0.6667, 0.4866], ["C", 0.8333, 0.0, 0.4866], ["C", 0.6667, 0.1667, 0.4866], ["C", 0.8333, 0.5, 0.4866], ["C", 0.0, 0.8333, 0.4866], ["C", 0.0, 0.3333, 0.4866], ["Si", 0.1667, 0.6667, 0.4444], ["Si", 0.3333, 0.0, 0.4444], ["Si", 0.1667, 0.1667, 0.4444], ["Si", 0.3333, 0.5, 0.4444], ["Si", 0.5, 0.8333, 0.4444], ["Si", 0.5, 0.3333, 0.4444], ["Si", 0.6667, 0.6667, 0.4444], ["Si", 0.8333, 0.0, 0.4444], ["Si", 0.6667, 0.1667, 0.4444], ["Si", 0.8333, 0.5, 0.4444], ["Si", 0.0, 0.8333, 0.4444], ["Si", 0.0, 0.3333, 0.4444], ["C", 1.0, 0.5, 0.4304], ["C", 0.1667, 0.8333, 0.4304], ["C", 0.0, 0.0, 0.4304], ["C", 0.1667, 0.3333, 0.4304], ["C", 0.3333, 0.6667, 0.4304], ["C", 0.3333, 0.1667, 0.4304], ["C", 0.5, 0.5, 0.4304], ["C", 0.6667, 0.8333, 0.4304], ["C", 0.5, 1.0, 0.4304], ["C", 0.6667, 0.3333, 0.4304], ["C", 0.8333, 0.6667, 0.4304], ["C", 0.8333, 0.1667, 0.4304], ["Si", 1.0, 0.5, 0.388], ["Si", 0.1667, 0.8333, 0.388], ["Si", 0.0, 0.0, 0.388], ["Si", 0.1667, 0.3333, 0.388], ["Si", 0.3333, 0.6667, 0.388], ["Si", 0.3333, 0.1667, 0.388], ["Si", 0.5, 0.5, 0.388], ["Si", 0.6667, 0.8333, 0.388], ["Si", 0.5, 1.0, 0.388], ["Si", 0.6667, 0.3333, 0.388], ["Si", 0.8333, 0.6667, 0.388], ["Si", 0.8333, 0.1667, 0.388], ["C", 0.1667, 0.6667, 0.3739], ["C", 0.3333, 0.0, 0.3739], ["C", 0.1667, 0.1667, 0.3739], ["C", 0.3333, 0.5, 0.3739], ["C", 0.5, 0.8333, 0.3739], ["C", 0.5, 0.3333, 0.3739], ["C", 0.6667, 0.6667, 0.3739], ["C", 0.8333, 0.0, 0.3739], ["C", 0.6667, 0.1667, 0.3739], ["C", 0.8333, 0.5, 0.3739], ["C", 0.0, 0.8333, 0.3739], ["C", 0.0, 0.3333, 0.3739], ["H", 0.1667, 0.6667, 0.3499], ["H", 0.3333, 0.0, 0.3499], ["H", 0.1667, 0.1667, 0.3499], ["H", 0.3333, 0.5, 0.3499], ["H", 0.5, 0.8333, 0.3499], ["H", 0.5, 0.3333, 0.3499], ["H", 0.6667, 0.6667, 0.3499], ["H", 0.8333, 0.0, 0.3499], ["H", 0.6667, 0.1667, 0.3499], ["H", 0.8333, 0.5, 0.3499], ["H", 0.0, 0.8333, 0.3499], ["H", 0.0, 0.3333, 0.3499], ["Si", 0.0029, 0.4969, 0.0], ["Si", 0.1641, 0.8309, 0.998], ["Si", 0.9961, 0.9942, 0.0004], ["Si", 0.167, 0.3309, 0.0002], ["Si", 0.3323, 0.6668, 0.9991], ["Si", 0.3303, 0.1638, 0.0009], ["Si", 0.4991, 0.4975, 0.9994], ["Si", 0.6652, 0.8359, 0.9993], ["Si", 0.4972, 0.9981, 0.999], ["Si", 0.663, 0.3291, 0.9984], ["Si", 0.8336, 0.6637, 0.9973], ["Si", 0.8342, 0.1647, 0.9999], ["C", 0.1664, 0.6658, 0.0142], ["C", 0.3313, 0.9975, 0.014], ["C", 0.164, 0.1639, 0.0147], ["C", 0.3334, 0.4997, 0.0138], ["C", 0.4978, 0.8324, 0.014], ["C", 0.4992, 0.3318, 0.0143], ["C", 0.6665, 0.6667, 0.0127], ["C", 0.8313, 0.9981, 0.0148], ["C", 0.6655, 0.1648, 0.0135], ["C", 0.8324, 0.4963, 0.0128], ["C", 0.9976, 0.8283, 0.0139], ["C", 0.0005, 0.3304, 0.0147], ["Si", 0.1667, 0.6669, 0.0559], ["Si", 0.3329, 0.9991, 0.0559], ["Si", 0.166, 0.1662, 0.0564], ["Si", 0.3334, 0.5002, 0.056], ["Si", 0.4995, 0.8332, 0.0559], ["Si", 0.5002, 0.3332, 0.0561], ["Si", 0.6671, 0.667, 0.0554], ["Si", 0.8328, 0.9996, 0.0563], ["Si", 0.6663, 0.1664, 0.0557], ["Si", 0.8331, 0.4995, 0.0554], ["Si", 0.9994, 0.8318, 0.0558], ["Si", 0.0, 0.3327, 0.0563], ["C", 0.1667, 0.5, 0.0703], ["C", 0.3333, 0.8333, 0.0703], ["C", 0.1667, 1.0, 0.0703], ["C", 0.3333, 0.3333, 0.0703], ["C", 0.5, 0.6667, 0.0703], ["C", 0.5, 0.1667, 0.0703], ["C", 0.6667, 0.5, 0.0703], ["C", 0.8333, 0.8333, 0.0703], ["C", 0.6667, 1.0, 0.0703], ["C", 0.8333, 0.3333, 0.0703], ["C", 0.0, 0.6667, 0.0703], ["C", 0.0, 0.1667, 0.0703], ["Si", 0.1667, 0.5, 0.1127], ["Si", 0.3333, 0.8333, 0.1127], ["Si", 0.1667, 1.0, 0.1127], ["Si", 0.3333, 0.3333, 0.1127], ["Si", 0.5, 0.6667, 0.1127], ["Si", 0.5, 0.1667, 0.1127], ["Si", 0.6667, 0.5, 0.1127], ["Si", 0.8333, 0.8333, 0.1127], ["Si", 0.6667, 1.0, 0.1127], ["Si", 0.8333, 0.3333, 0.1127], ["Si", 0.0, 0.6667, 0.1127], ["Si", 0.0, 0.1667, 0.1127], ["C", 0.1667, 0.6667, 0.1268], ["C", 0.3333, 0.0, 0.1268], ["C", 0.1667, 0.1667, 0.1268], ["C", 0.3333, 0.5, 0.1268], ["C", 0.5, 0.8333, 0.1268], ["C", 0.5, 0.3333, 0.1268], ["C", 0.6667, 0.6667, 0.1268], ["C", 0.8333, 0.0, 0.1268], ["C", 0.6667, 0.1667, 0.1268], ["C", 0.8333, 0.5, 0.1268], ["C", 0.0, 0.8333, 0.1268], ["C", 0.0, 0.3333, 0.1268], ["Si", 0.1667, 0.6667, 0.1691], ["Si", 0.3333, 0.0, 0.1691], ["Si", 0.1667, 0.1667, 0.1691], ["Si", 0.3333, 0.5, 0.1691], ["Si", 0.5, 0.8333, 0.1691], ["Si", 0.5, 0.3333, 0.1691], ["Si", 0.6667, 0.6667, 0.1691], ["Si", 0.8333, 0.0, 0.1691], ["Si", 0.6667, 0.1667, 0.1691], ["Si", 0.8333, 0.5, 0.1691], ["Si", 0.0, 0.8333, 0.1691], ["Si", 0.0, 0.3333, 0.1691], ["C", 1.0, 0.5, 0.1831], ["C", 0.1667, 0.8333, 0.1831], ["C", 0.0, 0.0, 0.1831], ["C", 0.1667, 0.3333, 0.1831], ["C", 0.3333, 0.6667, 0.1831], ["C", 0.3333, 0.1667, 0.1831], ["C", 0.5, 0.5, 0.1831], ["C", 0.6667, 0.8333, 0.1831], ["C", 0.5, 1.0, 0.1831], ["C", 0.6667, 0.3333, 0.1831], ["C", 0.8333, 0.6667, 0.1831], ["C", 0.8333, 0.1667, 0.1831], ["Si", 1.0, 0.5, 0.2255], ["Si", 0.1667, 0.8333, 0.2255], ["Si", 0.0, 0.0, 0.2255], ["Si", 0.1667, 0.3333, 0.2255], ["Si", 0.3333, 0.6667, 0.2255], ["Si", 0.3333, 0.1667, 0.2255], ["Si", 0.5, 0.5, 0.2255], ["Si", 0.6667, 0.8333, 0.2255], ["Si", 0.5, 1.0, 0.2255], ["Si", 0.6667, 0.3333, 0.2255], ["Si", 0.8333, 0.6667, 0.2255], ["Si", 0.8333, 0.1667, 0.2255], ["C", 0.1667, 0.6667, 0.2396], ["C", 0.3333, 0.0, 0.2396], ["C", 0.1667, 0.1667, 0.2396], ["C", 0.3333, 0.5, 0.2396], ["C", 0.5, 0.8333, 0.2396], ["C", 0.5, 0.3333, 0.2396], ["C", 0.6667, 0.6667, 0.2396], ["C", 0.8333, 0.0, 0.2396], ["C", 0.6667, 0.1667, 0.2396], ["C", 0.8333, 0.5, 0.2396], ["C", 0.0, 0.8333, 0.2396], ["C", 0.0, 0.3333, 0.2396], ["H", 0.1667, 0.6667, 0.2635], ["H", 0.3333, 0.0, 0.2635], ["H", 0.1667, 0.1667, 0.2635], ["H", 0.3333, 0.5, 0.2635], ["H", 0.5, 0.8333, 0.2635], ["H", 0.5, 0.3333, 0.2635], ["H", 0.6667, 0.6667, 0.2635], ["H", 0.8333, 0.0, 0.2635], ["H", 0.6667, 0.1667, 0.2635], ["H", 0.8333, 0.5, 0.2635], ["H", 0.0, 0.8333, 0.2635], ["H", 0.0, 0.3333, 0.2635], ["Sn", 0.972, 0.7355, 0.6907], ["O", 0.3189, 0.6362, 0.7487], ["Sn", 0.5352, 0.7455, 0.7531], ["O", 0.6307, 0.4487, 0.91], ["O", 0.4813, 0.1539, 0.8393], ["O", 0.2538, 0.1989, 0.8038], ["La", 0.3591, 0.4519, 0.7983], ["O", 0.3303, 0.6668, 0.9626], ["O", 0.8355, 0.6866, 0.6498], ["O", 0.8583, 0.8521, 0.6972], ["Sn", 0.1532, 0.167, 0.6803], ["Sn", 0.051, 0.5256, 0.8084], ["O", 0.3284, 0.1875, 0.9075], ["O", 0.839, 0.1633, 0.9638], ["La", 0.0734, 0.126, 0.9259], ["La", 0.2887, 0.5527, 0.693], ["O", 0.1581, 0.8362, 0.6485], ["O", 0.6963, 0.9926, 0.8333], ["O", 0.9001, 0.6809, 0.8833], ["Sn", 0.8815, 0.36, 0.6747], ["O", 0.4055, 0.6538, 0.828], ["Sn", 0.4143, 0.5911, 0.8699], ["O", 0.8289, 0.6528, 0.9611], ["La", 0.2091, 0.7752, 0.7502], ["O", 0.1741, 0.3339, 0.9636], ["O", 0.4831, 0.9962, 0.6488], ["La", 0.2735, 0.1501, 0.856], ["O", 0.392, 0.4029, 0.8523], ["O", 0.8961, 0.5663, 0.8267], ["O", 0.9618, 0.0787, 0.7756], ["Sn", 0.0474, 0.7457, 0.8509], ["O", 0.1807, 0.7398, 0.8171], ["O", 0.8077, 0.3391, 0.8791], ["O", 0.7315, 0.5739, 0.7037], ["O", 0.0252, 0.9074, 0.8289], ["O", 0.762, 0.2433, 0.7076], ["O", 0.7604, 0.2028, 0.7838], ["O", 0.1137, 0.4003, 0.7892], ["O", 0.8371, 0.9337, 0.9085], ["O", 0.6609, 0.8475, 0.963], ["Sn", 0.6728, 0.6917, 0.6779], ["O", 0.435, 0.7867, 0.8845], ["O", 0.3419, 0.674, 0.6491], ["O", 0.6688, 0.8421, 0.6499], ["O", 0.5183, 0.5212, 0.6524], ["O", 0.8323, 0.1754, 0.6506], ["La", 0.8164, 0.8967, 0.8578], ["O", 0.1339, 0.6227, 0.9122], ["O", 0.6307, 0.6668, 0.8729], ["O", 0.2765, 0.9893, 0.7757], ["O", 0.7229, 0.9708, 0.7392], ["Sn", 0.9704, 0.3061, 0.8718], ["O", 0.0098, 0.5181, 0.6478], ["La", 0.4281, 0.8854, 0.8378], ["Sn", 0.7312, 0.0057, 0.7891], ["O", 0.1603, 0.9949, 0.6996], ["O", 0.7087, 0.8043, 0.7835], ["La", 0.9494, 0.3141, 0.7479], ["O", 0.1665, 0.3315, 0.6511], ["O", 0.35, 0.5022, 0.9108], ["La", 0.8795, 0.5021, 0.9233], ["O", 0.0264, 0.3227, 0.9146], ["La", 0.6814, 0.6959, 0.926], ["Sn", 0.1063, 0.0066, 0.7888], ["O", 0.044, 0.4565, 0.7043], ["O", 0.6214, 0.3497, 0.7492], ["O", 0.0141, 0.0234, 0.6497], ["O", 0.2278, 0.8964, 0.8713], ["O", 0.1025, 0.4798, 0.8493], ["La", 0.5206, 0.1865, 0.7857], ["O", 0.1654, 0.8302, 0.9624], ["O", 0.6498, 0.3237, 0.9618], ["O", 0.6944, 0.3454, 0.6521], ["O", 0.9886, 0.9871, 0.965], ["O", 0.016, 0.4891, 0.9642], ["O", 0.5008, 0.4913, 0.9628], ["La", 0.5361, 0.3333, 0.7018], ["O", 0.0068, 0.1549, 0.7119], ["O", 0.3009, 0.802, 0.7023], ["O", 0.3254, 0.1669, 0.9647], ["La", 0.6303, 0.0022, 0.691], ["O", 0.5478, 0.7348, 0.7056], ["Sn", 0.6824, 0.0282, 0.9347], ["Sn", 0.9117, 0.9686, 0.7345], ["La", 0.3051, 0.8578, 0.9212], ["O", 0.3136, 0.333, 0.702], ["O", 0.4769, 0.0934, 0.7041], ["La", 0.7503, 0.5761, 0.7696], ["O", 0.9892, 0.854, 0.7559], ["O", 0.5233, 0.5538, 0.7573], ["O", 0.5084, 0.9008, 0.7789], ["O", 0.017, 0.1506, 0.8657], ["O", 0.9843, 0.5528, 0.767], ["O", 0.3279, 0.1562, 0.6515], ["La", 0.6568, 0.4332, 0.8553], ["Sn", 0.1902, 0.4984, 0.9361], ["O", 0.5958, 0.4298, 0.8063], ["Sn", 0.3117, 0.9653, 0.6783], ["Sn", 0.4751, 0.3175, 0.9376], ["O", 0.4971, 0.9951, 0.9626]]}, "structure_after_r2scan": {"lattice_angstrom": [[9.228, 5.328, 0.0], [-9.228, 5.328, 0.0], [0.0, 0.0, 44.67]], "sites_fractional": [["Si", 0.0042, 0.5075, 0.6116], ["Si", 0.1638, 0.8336, 0.6107], ["Si", 0.0033, 0.0054, 0.6134], ["Si", 0.168, 0.334, 0.6143], ["Si", 0.3358, 0.6709, 0.6143], ["Si", 0.3342, 0.1653, 0.6146], ["Si", 0.5045, 0.5042, 0.6155], ["Si", 0.6684, 0.8365, 0.6132], ["Si", 0.4981, 0.9991, 0.6126], ["Si", 0.672, 0.337, 0.6143], ["Si", 0.8379, 0.6728, 0.6114], ["Si", 0.835, 0.1692, 0.6135], ["C", 0.1703, 0.6704, 0.5984], ["C", 0.3332, 0.0009, 0.599], ["C", 0.1708, 0.17, 0.5996], ["C", 0.336, 0.5019, 0.601], ["C", 0.5023, 0.8355, 0.5992], ["C", 0.5021, 0.335, 0.6017], ["C", 0.6678, 0.6688, 0.5996], ["C", 0.835, 0.0031, 0.5997], ["C", 0.667, 0.1679, 0.5999], ["C", 0.8348, 0.5035, 0.5989], ["C", 0.0008, 0.8379, 0.598], ["C", 0.0019, 0.3364, 0.5998], ["Si", 0.1676, 0.6671, 0.5567], ["Si", 0.3333, 0.0003, 0.5569], ["Si", 0.1678, 0.1674, 0.5574], ["Si", 0.334, 0.5001, 0.558], ["Si", 0.5004, 0.8335, 0.5572], ["Si", 0.5001, 0.3336, 0.558], ["Si", 0.6664, 0.6667, 0.5572], ["Si", 0.8335, 0.0006, 0.5573], ["Si", 0.6667, 0.1667, 0.5574], ["Si", 0.8332, 0.5004, 0.5569], ["Si", 0.0, 0.8343, 0.5564], ["Si", 0.0004, 0.3336, 0.5573], ["C", 0.1667, 0.5, 0.5431], ["C", 0.3333, 0.8333, 0.5431], ["C", 0.1667, 1.0, 0.5431], ["C", 0.3333, 0.3333, 0.5431], ["C", 0.5, 0.6667, 0.5431], ["C", 0.5, 0.1667, 0.5431], ["C", 0.6667, 0.5, 0.5431], ["C", 0.8333, 0.8333, 0.5431], ["C", 0.6667, 1.0, 0.5431], ["C", 0.8333, 0.3333, 0.5431], ["C", 0.0, 0.6667, 0.5431], ["C", 0.0, 0.1667, 0.5431], ["Si", 0.1667, 0.5, 0.5007], ["Si", 0.3333, 0.8333, 0.5007], ["Si", 0.1667, 1.0, 0.5007], ["Si", 0.3333, 0.3333, 0.5007], ["Si", 0.5, 0.6667, 0.5007], ["Si", 0.5, 0.1667, 0.5007], ["Si", 0.6667, 0.5, 0.5007], ["Si", 0.8333, 0.8333, 0.5007], ["Si", 0.6667, 1.0, 0.5007], ["Si", 0.8333, 0.3333, 0.5007], ["Si", 0.0, 0.6667, 0.5007], ["Si", 0.0, 0.1667, 0.5007], ["C", 0.1667, 0.6667, 0.4866], ["C", 0.3333, 0.0, 0.4866], ["C", 0.1667, 0.1667, 0.4866], ["C", 0.3333, 0.5, 0.4866], ["C", 0.5, 0.8333, 0.4866], ["C", 0.5, 0.3333, 0.4866], ["C", 0.6667, 0.6667, 0.4866], ["C", 0.8333, 0.0, 0.4866], ["C", 0.6667, 0.1667, 0.4866], ["C", 0.8333, 0.5, 0.4866], ["C", 0.0, 0.8333, 0.4866], ["C", 0.0, 0.3333, 0.4866], ["Si", 0.1667, 0.6667, 0.4444], ["Si", 0.3333, 0.0, 0.4444], ["Si", 0.1667, 0.1667, 0.4444], ["Si", 0.3333, 0.5, 0.4444], ["Si", 0.5, 0.8333, 0.4444], ["Si", 0.5, 0.3333, 0.4444], ["Si", 0.6667, 0.6667, 0.4444], ["Si", 0.8333, 0.0, 0.4444], ["Si", 0.6667, 0.1667, 0.4444], ["Si", 0.8333, 0.5, 0.4444], ["Si", 0.0, 0.8333, 0.4444], ["Si", 0.0, 0.3333, 0.4444], ["C", 1.0, 0.5, 0.4304], ["C", 0.1667, 0.8333, 0.4304], ["C", 0.0, 0.0, 0.4304], ["C", 0.1667, 0.3333, 0.4304], ["C", 0.3333, 0.6667, 0.4304], ["C", 0.3333, 0.1667, 0.4304], ["C", 0.5, 0.5, 0.4304], ["C", 0.6667, 0.8333, 0.4304], ["C", 0.5, 1.0, 0.4304], ["C", 0.6667, 0.3333, 0.4304], ["C", 0.8333, 0.6667, 0.4304], ["C", 0.8333, 0.1667, 0.4304], ["Si", 1.0, 0.5, 0.388], ["Si", 0.1667, 0.8333, 0.388], ["Si", 0.0, 0.0, 0.388], ["Si", 0.1667, 0.3333, 0.388], ["Si", 0.3333, 0.6667, 0.388], ["Si", 0.3333, 0.1667, 0.388], ["Si", 0.5, 0.5, 0.388], ["Si", 0.6667, 0.8333, 0.388], ["Si", 0.5, 1.0, 0.388], ["Si", 0.6667, 0.3333, 0.388], ["Si", 0.8333, 0.6667, 0.388], ["Si", 0.8333, 0.1667, 0.388], ["C", 0.1667, 0.6667, 0.3739], ["C", 0.3333, 0.0, 0.3739], ["C", 0.1667, 0.1667, 0.3739], ["C", 0.3333, 0.5, 0.3739], ["C", 0.5, 0.8333, 0.3739], ["C", 0.5, 0.3333, 0.3739], ["C", 0.6667, 0.6667, 0.3739], ["C", 0.8333, 0.0, 0.3739], ["C", 0.6667, 0.1667, 0.3739], ["C", 0.8333, 0.5, 0.3739], ["C", 0.0, 0.8333, 0.3739], ["C", 0.0, 0.3333, 0.3739], ["H", 0.1667, 0.6667, 0.3499], ["H", 0.3333, 0.0, 0.3499], ["H", 0.1667, 0.1667, 0.3499], ["H", 0.3333, 0.5, 0.3499], ["H", 0.5, 0.8333, 0.3499], ["H", 0.5, 0.3333, 0.3499], ["H", 0.6667, 0.6667, 0.3499], ["H", 0.8333, 0.0, 0.3499], ["H", 0.6667, 0.1667, 0.3499], ["H", 0.8333, 0.5, 0.3499], ["H", 0.0, 0.8333, 0.3499], ["H", 0.0, 0.3333, 0.3499], ["Si", 0.005, 0.498, 0.0003], ["Si", 0.1658, 0.8307, 0.9977], ["Si", 0.9959, 0.9946, 0.0003], ["Si", 0.1695, 0.3319, 0.0014], ["Si", 0.3337, 0.6661, 0.9997], ["Si", 0.3308, 0.1636, 0.0016], ["Si", 0.4992, 0.4937, 0.0003], ["Si", 0.6661, 0.8305, 0.0024], ["Si", 0.502, 0.9986, 0.9993], ["Si", 0.6668, 0.329, 0.9999], ["Si", 0.8332, 0.6631, 0.9976], ["Si", 0.838, 0.1683, 0.0019], ["C", 0.1682, 0.6666, 0.0139], ["C", 0.3343, 0.9972, 0.0129], ["C", 0.1643, 0.1628, 0.0146], ["C", 0.3358, 0.5001, 0.0141], ["C", 0.4991, 0.8322, 0.0141], ["C", 0.5005, 0.3295, 0.0146], ["C", 0.6666, 0.6628, 0.0134], ["C", 0.8324, 0.9983, 0.0151], ["C", 0.6674, 0.1642, 0.014], ["C", 0.8347, 0.4972, 0.0127], ["C", 0.9989, 0.8292, 0.0131], ["C", 0.0033, 0.3326, 0.0151], ["Si", 0.1668, 0.667, 0.056], ["Si", 0.3337, 0.999, 0.0559], ["Si", 0.1659, 0.1657, 0.0566], ["Si", 0.3339, 0.5004, 0.0563], ["Si", 0.4991, 0.8332, 0.0564], ["Si", 0.5003, 0.3328, 0.0565], ["Si", 0.6669, 0.6658, 0.0561], ["Si", 0.8333, 0.9998, 0.0568], ["Si", 0.6662, 0.166, 0.0564], ["Si", 0.8338, 0.4999, 0.0557], ["Si", 0.9997, 0.832, 0.0556], ["Si", 0.0006, 0.3333, 0.0569], ["C", 0.1667, 0.5, 0.0703], ["C", 0.3333, 0.8333, 0.0703], ["C", 0.1667, 1.0, 0.0703], ["C", 0.3333, 0.3333, 0.0703], ["C", 0.5, 0.6667, 0.0703], ["C", 0.5, 0.1667, 0.0703], ["C", 0.6667, 0.5, 0.0703], ["C", 0.8333, 0.8333, 0.0703], ["C", 0.6667, 1.0, 0.0703], ["C", 0.8333, 0.3333, 0.0703], ["C", 0.0, 0.6667, 0.0703], ["C", 0.0, 0.1667, 0.0703], ["Si", 0.1667, 0.5, 0.1127], ["Si", 0.3333, 0.8333, 0.1127], ["Si", 0.1667, 1.0, 0.1127], ["Si", 0.3333, 0.3333, 0.1127], ["Si", 0.5, 0.6667, 0.1127], ["Si", 0.5, 0.1667, 0.1127], ["Si", 0.6667, 0.5, 0.1127], ["Si", 0.8333, 0.8333, 0.1127], ["Si", 0.6667, 1.0, 0.1127], ["Si", 0.8333, 0.3333, 0.1127], ["Si", 0.0, 0.6667, 0.1127], ["Si", 0.0, 0.1667, 0.1127], ["C", 0.1667, 0.6667, 0.1268], ["C", 0.3333, 0.0, 0.1268], ["C", 0.1667, 0.1667, 0.1268], ["C", 0.3333, 0.5, 0.1268], ["C", 0.5, 0.8333, 0.1268], ["C", 0.5, 0.3333, 0.1268], ["C", 0.6667, 0.6667, 0.1268], ["C", 0.8333, 0.0, 0.1268], ["C", 0.6667, 0.1667, 0.1268], ["C", 0.8333, 0.5, 0.1268], ["C", 0.0, 0.8333, 0.1268], ["C", 0.0, 0.3333, 0.1268], ["Si", 0.1667, 0.6667, 0.1691], ["Si", 0.3333, 0.0, 0.1691], ["Si", 0.1667, 0.1667, 0.1691], ["Si", 0.3333, 0.5, 0.1691], ["Si", 0.5, 0.8333, 0.1691], ["Si", 0.5, 0.3333, 0.1691], ["Si", 0.6667, 0.6667, 0.1691], ["Si", 0.8333, 0.0, 0.1691], ["Si", 0.6667, 0.1667, 0.1691], ["Si", 0.8333, 0.5, 0.1691], ["Si", 0.0, 0.8333, 0.1691], ["Si", 0.0, 0.3333, 0.1691], ["C", 1.0, 0.5, 0.1831], ["C", 0.1667, 0.8333, 0.1831], ["C", 0.0, 0.0, 0.1831], ["C", 0.1667, 0.3333, 0.1831], ["C", 0.3333, 0.6667, 0.1831], ["C", 0.3333, 0.1667, 0.1831], ["C", 0.5, 0.5, 0.1831], ["C", 0.6667, 0.8333, 0.1831], ["C", 0.5, 1.0, 0.1831], ["C", 0.6667, 0.3333, 0.1831], ["C", 0.8333, 0.6667, 0.1831], ["C", 0.8333, 0.1667, 0.1831], ["Si", 1.0, 0.5, 0.2255], ["Si", 0.1667, 0.8333, 0.2255], ["Si", 0.0, 0.0, 0.2255], ["Si", 0.1667, 0.3333, 0.2255], ["Si", 0.3333, 0.6667, 0.2255], ["Si", 0.3333, 0.1667, 0.2255], ["Si", 0.5, 0.5, 0.2255], ["Si", 0.6667, 0.8333, 0.2255], ["Si", 0.5, 1.0, 0.2255], ["Si", 0.6667, 0.3333, 0.2255], ["Si", 0.8333, 0.6667, 0.2255], ["Si", 0.8333, 0.1667, 0.2255], ["C", 0.1667, 0.6667, 0.2396], ["C", 0.3333, 0.0, 0.2396], ["C", 0.1667, 0.1667, 0.2396], ["C", 0.3333, 0.5, 0.2396], ["C", 0.5, 0.8333, 0.2396], ["C", 0.5, 0.3333, 0.2396], ["C", 0.6667, 0.6667, 0.2396], ["C", 0.8333, 0.0, 0.2396], ["C", 0.6667, 0.1667, 0.2396], ["C", 0.8333, 0.5, 0.2396], ["C", 0.0, 0.8333, 0.2396], ["C", 0.0, 0.3333, 0.2396], ["H", 0.1667, 0.6667, 0.2635], ["H", 0.3333, 0.0, 0.2635], ["H", 0.1667, 0.1667, 0.2635], ["H", 0.3333, 0.5, 0.2635], ["H", 0.5, 0.8333, 0.2635], ["H", 0.5, 0.3333, 0.2635], ["H", 0.6667, 0.6667, 0.2635], ["H", 0.8333, 0.0, 0.2635], ["H", 0.6667, 0.1667, 0.2635], ["H", 0.8333, 0.5, 0.2635], ["H", 0.0, 0.8333, 0.2635], ["H", 0.0, 0.3333, 0.2635], ["Sn", 0.9927, 0.763, 0.6842], ["O", 0.3182, 0.6533, 0.7375], ["Sn", 0.5184, 0.724, 0.7508], ["O", 0.6354, 0.4436, 0.9107], ["O", 0.4827, 0.1403, 0.8394], ["O", 0.2518, 0.1748, 0.8045], ["La", 0.3265, 0.4226, 0.8017], ["O", 0.3369, 0.6691, 0.9626], ["O", 0.8449, 0.6926, 0.6485], ["O", 0.8591, 0.8468, 0.6973], ["Sn", 0.1477, 0.1588, 0.6792], ["Sn", 0.0183, 0.4868, 0.8104], ["O", 0.3539, 0.1658, 0.9081], ["O", 0.8462, 0.1767, 0.9649], ["La", 0.1193, 0.1425, 0.93], ["La", 0.2828, 0.5282, 0.6896], ["O", 0.1483, 0.8327, 0.6475], ["O", 0.7026, 0.9511, 0.8297], ["O", 0.9197, 0.7167, 0.8872], ["Sn", 0.8765, 0.3632, 0.6731], ["O", 0.3946, 0.6336, 0.8296], ["Sn", 0.4141, 0.5789, 0.871], ["O", 0.8216, 0.6521, 0.9609], ["La", 0.1753, 0.7371, 0.7543], ["O", 0.1799, 0.3374, 0.9648], ["O", 0.4833, 0.9916, 0.6495], ["La", 0.2668, 0.1273, 0.8569], ["O", 0.3831, 0.3833, 0.855], ["O", 0.8901, 0.5337, 0.8367], ["O", 0.9615, 0.0624, 0.7781], ["Sn", 0.0447, 0.7322, 0.8525], ["O", 0.1631, 0.6982, 0.82], ["O", 0.8001, 0.3039, 0.8853], ["O", 0.7851, 0.5794, 0.7008], ["O", 0.013, 0.8822, 0.8288], ["O", 0.7448, 0.2463, 0.7051], ["O", 0.7541, 0.1931, 0.7871], ["O", 0.1189, 0.4218, 0.7822], ["O", 0.7553, 0.9555, 0.9082], ["O", 0.6635, 0.8341, 0.9654], ["Sn", 0.6825, 0.6838, 0.6763], ["O", 0.4344, 0.7784, 0.8842], ["O", 0.3375, 0.678, 0.6502], ["O", 0.6696, 0.8354, 0.6501], ["O", 0.5214, 0.515, 0.6531], ["O", 0.8339, 0.1762, 0.6508], ["La", 0.8174, 0.8804, 0.8616], ["O", 0.1357, 0.615, 0.9102], ["O", 0.628, 0.6534, 0.8742], ["O", 0.2707, 0.9517, 0.782], ["O", 0.7476, 0.0185, 0.7383], ["Sn", 0.9595, 0.2689, 0.8759], ["O", 0.0085, 0.5254, 0.648], ["La", 0.4223, 0.8662, 0.8362], ["Sn", 0.7332, 0.996, 0.7864], ["O", 0.1495, 0.9809, 0.6965], ["O", 0.7284, 0.8034, 0.7661], ["La", 0.9316, 0.2931, 0.7453], ["O", 0.1635, 0.3253, 0.6511], ["O", 0.3623, 0.5065, 0.9133], ["La", 0.8871, 0.5188, 0.9249], ["O", 0.051, 0.317, 0.9154], ["La", 0.6439, 0.6648, 0.9276], ["Sn", 0.1021, 0.9838, 0.7895], ["O", 0.0372, 0.4338, 0.7033], ["O", 0.5905, 0.3359, 0.7463], ["O", 0.0088, 0.0129, 0.6495], ["O", 0.233, 0.8864, 0.8696], ["O", 0.0754, 0.3954, 0.8434], ["La", 0.5109, 0.1745, 0.7848], ["O", 0.1703, 0.8327, 0.9616], ["O", 0.6592, 0.3184, 0.9628], ["O", 0.6905, 0.3438, 0.6511], ["O", 0.9833, 0.9934, 0.9642], ["O", 0.0196, 0.4915, 0.964], ["O", 0.5009, 0.4782, 0.9634], ["La", 0.5383, 0.308, 0.6973], ["O", 0.0118, 0.1422, 0.7134], ["O", 0.1697, 0.7548, 0.7006], ["O", 0.3242, 0.1683, 0.965], ["La", 0.6515, 0.0023, 0.6888], ["O", 0.559, 0.7218, 0.7056], ["Sn", 0.6977, 0.0119, 0.9439], ["Sn", 0.9013, 0.9527, 0.7363], ["La", 0.3039, 0.8538, 0.9198], ["O", 0.3189, 0.3173, 0.7004], ["O", 0.4589, 0.0447, 0.707], ["La", 0.7298, 0.5581, 0.7669], ["O", 0.0013, 0.8475, 0.7544], ["O", 0.4899, 0.5368, 0.7638], ["O", 0.5117, 0.8731, 0.7794], ["O", 0.022, 0.1174, 0.874], ["O", 0.9452, 0.5311, 0.7714], ["O", 0.3285, 0.1479, 0.652], ["La", 0.6429, 0.3912, 0.8559], ["Sn", 0.1938, 0.4995, 0.9371], ["O", 0.6015, 0.4108, 0.8063], ["Sn", 0.3084, 0.9531, 0.6765], ["Sn", 0.4908, 0.3037, 0.9391], ["O", 0.5146, 0.9983, 0.9606]]}, "definitions": "The barrier for holes is the channel's valence edge less the insulator's, and that for electrons is the insulator's conduction edge less the channel's. By our own rule, the glass's valence edge passes over one filled level for every 20 anions, which in oxides usually puts it 0.2 to 0.7 eV under the highest, and with nitrogen can put it further. Its conduction edge passes over up to as many empty levels that are spread over fewer than ten atoms.", "run_times": ["r²SCAN and HSE06 on the channel's crystal (8 atoms): 8 s on 16 vCPUs (Intel Xeon).", "melt, quench and vibrations of the glass with PET-MAD, 6 runs (99 atoms): 1,789 to 1,853 s each on 4 vCPUs (AMD EPYC).", "r²SCAN relaxation of the glass in the DFT code, 6 runs (99 atoms): 141 to 544 s each on 16 vCPUs (AMD EPYC).", "levels of the glass in the DFT code, once with HSE06 and twice with dielectric-dependent PBE0, 6 runs (99 atoms): 330 to 465 s each on 16 vCPUs (AMD EPYC).", "melt and quench of the insulator on the channel with PET-MAD, 10 runs (268 atoms): 688 to 6,165 s each on 16 vCPUs (AMD EPYC, Intel Xeon).", "r²SCAN relaxation of the stack in the DFT code, 10 runs (364 atoms): 269 to 639 s each on 16 vCPUs (AMD EPYC, Intel Xeon)."]}